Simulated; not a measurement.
{"formula": "Sc2Pd2Ag", "space_group": "P4/mbm", "property": "electric field gradients and quadrupole couplings", "method": {"name": "r²SCAN", "program": "our DFT code", "known_error": "In our tests on 74 crystals, 83 quadrupole couplings of various elements lay typically 10% from the measured ones, and within 25% four times in five, though small ones can be far off."}, "notes": ["The gradients are for atoms at rest. Vzz is the tensor's principal value of largest size. A coupling is the size of eQVzz/h, for the isotope's tabulated quadrupole moment Q (Stone, IAEA, INDC(NDS)-0833, 2021).", "The gradient at Pd is what is left of large parts that cancel. In our repeats of gradients over 0.3 × 10²¹ V/m² that passed our other checks, our DFT code's and VASP's sizes differed by over a quarter at 3 of 36 sites of Pd and 12 of 55 of Pt."], "caution": "Some of these results are doubtful; see the notes after them.", "structure": {"cell": {"a": 7.425, "c": 3.34}, "sites": [["Sc", "4g", 0.1673, 0.6673, 0], ["Pd", "4h", 0.3673, 0.8673, 0.5], ["Ag", "2b", 0, 0, 0.5]], "relaxed_in": "r²SCAN", "starting_structure": "a calculated one from the Alexandria database"}, "values": {"sites": {"Sc": {"Vzz_1e21_V_per_m2": 2.36, "asymmetry": 0.19, "Vzz_axis": "at right angles to c", "isotope": "45Sc", "quadrupole_coupling_size_MHz": 12.5, "highest_NQR_line_MHz": 2.68}, "Pd": {"Vzz_1e21_V_per_m2": 7.42, "asymmetry": 0.48, "isotope": "105Pd", "quadrupole_coupling_size_MHz": 118, "highest_NQR_line_MHz": 34.1}, "Ag": {"Vzz_1e21_V_per_m2": 10.6, "asymmetry": 0.0}}}, "ground_state": {"method": "r²SCAN", "program": "our DFT code", "energy_above_hull_meV_per_atom": 29, "magnetic_order": "none"}, "notes_on_the_results": {"notes": ["At Pd and Ag, a coarser mesh of k-points may change the gradient by up to a quarter, or by 0.04 × 10²¹ V/m² where it is small."]}, "run_times": {"this_property": ["Our DFT code, r²SCAN single point with electric field gradients (10 atoms, 2,160 k-points): 25 s on 16 vCPUs (AMD EPYC).", "Our DFT code, r²SCAN single point with electric field gradients (10 atoms, 936 k-points): 32 s on 4 vCPUs (AMD EPYC).", "Together these used 8.8 vCPU-minutes."]}}